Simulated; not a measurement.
{"molecule": "Rh(CO)3", "what": "How tricarbonylrhodium ionises, takes up an electron and breaks into ions, in the gas", "formula": "C3O3Rh", "ligands": {"CO": "carbonyl"}, "about": "Each species is calculated as one molecule in vacuum, in its lowest form found. Molecules are chosen to fill series, and some have never been made.", "series": ["The ions of M(CO)3, in the gas", "The ions of Rh(CO)ₙ, in the gas", "Ions by the loss of CO from M(CO)3, in the gas", "Ions by the loss of CO from Rh(CO)ₙ, in the gas"], "method": {"program": "PySCF 2.15.1, with density fitting. Our own code converges most of its orbitals, by direct minimisation, moves the atoms, and does some of its sums in a faster order.", "structures": "Relaxed in ωB97X-D3(BJ) and def2-TZVP (def2-SVP on C and H past 12 atoms), with core potentials beyond Kr, and with diffuse s and p functions for an anion. Differences of its forces gave the harmonic vibrations. Hirshfeld's charges and spins rest on spherical, spin-restricted Hartree–Fock atoms in their ground configurations, with fractional fillings.", "search": "A neutral's shapes, conformers and spins were searched with the learned potential OrbMol-v2, and then with DFT. Each ion was relaxed in its likely spins, first in def2-SVP, from the neutral's structure, from forms that the potential proposed and, with up to 8 atoms, from stretched and bent ones. It's the lowest form that any start reached, even if its bonds changed. Other isomers weren't searched for, and may lie lower.", "energies": "Differences of single points on those structures, with all electrons and scalar relativity (X2C), in x2c-TZVPPall with diffuse s, p and d functions (on H, x2c-TZVPall with a diffuse s). Each electronic state is the lowest found in ωB97X-D3(BJ), and the other methods start from it. Open shells are unrestricted, and so is a singlet where that was found to lower it. The main method is ωB97M-V, whose VV10 term is added after convergence, and B2GP-PLYP is a double hybrid. Each species has the spin that is lowest in ωB97M-V, unless all three other functionals put another lower. PBE0, and r²SCAN more so, tend to spread a hole or an extra electron too widely, which makes such ions too stable. An anion counts only if it holds its electron, in ωB97M-V and at its own structure, since the energy of one that doesn't depends on the basis.", "CCSD(T)": "On BHandHLYP's determinant of the same state, in x2c-QZVPPall with diffuse s to f functions (on H, x2c-TZVPPall with diffuse s and p). The empty orbitals are cut to the natural ones with fillings over about 10⁻⁴, and MP2 adds the rest. The valence is correlated, with the outer core of groups 1 to 12 and the filled d shell of groups 13 and 14. It isn't extrapolated to a complete basis.", "shared_terms": "Every method's value includes the same spin–orbit shift, from two-component X2C with Boettger's screening, in a split-valence basis, with 30% exact and 70% non-collinear Slater exchange, whose spin part is scaled where a transition metal's spin would otherwise change. In tests that scaling itself lowered a state by up to 0.14 eV (2% of an ionisation energy), and which states had it isn't recorded. The shift can also miss much of a degenerate level's lowering, which matters most in small radicals of heavy metals. Adiabatic values and thresholds are for 0 K, with the same unscaled zero-point energies. Vertical ones have none. An affinity is positive where the anion lies below the neutral.", "neutrals_whose_search_was_refined_in_PBE0-D3(BJ)_in_dft": ["Rh(CO)3", "Rh(CO)2", "CO"]}, "checks_against_measurements": ["On 24 measured vertical ionisation energies of transition metals' compounds (d⁰ and d¹⁰ halides and oxides, metallocenes and two carbonyls), ωB97M-V is off by a mean of 0.22 eV (2.3%), which passes the limit of 5% that was set beforehand, as do its trends. It had no case like this one, so this counts as unchecked.", "On 23 measured adiabatic ionisation energies of transition metals' compounds (small oxides, carbonyls, Cp compounds and three monofluorides), ωB97M-V is off by a mean of 0.22 eV (2.9%), which passes the limit of 5% that was set beforehand, as do its trends. It had no case like this one, so this counts as unchecked.", "On 36 measured adiabatic electron affinities of transition metals' compounds (mostly oxides and carbonyls, with only two halides), ωB97M-V is off by a mean of 0.20 eV (9.8%), which passes the limit of 12% that was set beforehand, as do its trends. It had no case like this one, so this counts as unchecked.", "On 14 measured vertical detachment energies (two thirds of them of metal halides' closed-shell anions), ωB97M-V is off by a mean of 0.13 eV (2.7%), but that is too few to judge. It gave no value for 1 more. Its mean signed error is -2.0%, and its largest is 0.22 eV. Its differences between related molecules are 17% off, and 5 of the 5 that are clearly not zero have the right sign. The other methods' mean errors are PBE0-D3(BJ) 11.1% on 14, r²SCAN-D4 15.0% on 14, B2GP-PLYP-D3(BJ) 5.4% on 14, CCSD(T) 1.2% on 14.", "On 16 measured thresholds of dissociative ionisation (of halomethanes, three hydrides and three carbonyls), ωB97M-V is off by a mean of 0.25 eV (2.1%), which passes the limit of 3% that was set beforehand, as do its trends. It had no case like this one, so this counts as unchecked.", "Vertical affinities and the other thresholds have no check of their own."], "check_of_the_search": "120 of these molecules, of up to 25 atoms, were drawn at random and calculated again from other starts, with twice the search. Of 63 main-group ones, 59 kept their ionisation energies and adiabatic affinity within 0.05 eV (about 0.5% of an ionisation energy), and in 1 a value changed by over 0.2 eV or only one search found the ion. Of 57 with a transition metal, 54 kept their ionisation energies and adiabatic affinity within 0.05 eV (about 0.5% of an ionisation energy), and in none a value changed by over 0.2 eV or only one search found the ion.", "check_in_a_second_code": "Psi4 1.11 repeated ωB97M-V's single points for 56 small molecules drawn at random, from its own first guess and with no search for the electronic state. Of 99 adiabatic ionisation energies and affinities, 88 agree within 0.02 eV (about 0.2% of an ionisation energy, or 1% of an affinity), and 9 differ by over 0.1 eV. In 8 of those Psi4's total energies are the higher, as they would be if it stopped in a higher state. The median difference is 0.3 meV. ", "doubts": ["Some of these results are doubtful; see the notes after them."], "ionisation": {"vertical_ionisation_energy": {"eV": {"ωB97M-V": 7.67, "PBE0-D3(BJ)": 7.9, "r²SCAN-D4": 8.07, "B2GP-PLYP-D3(BJ)": 7.99, "CCSD(T)": 7.74}, "agreement": "They agree on its sign, and span 0.40 eV (5% of ωB97M-V's).", "of_which_eV": {"spin–orbit": 0.0}}, "adiabatic_ionisation_energy": {"eV": {"ωB97M-V": 7.27, "PBE0-D3(BJ)": 7.52, "r²SCAN-D4": 7.72, "B2GP-PLYP-D3(BJ)": 7.62, "CCSD(T)": 7.4}, "agreement": "They agree on its sign, and span 0.45 eV (6% of ωB97M-V's).", "of_which_eV": {"zero-point": 0.05, "spin–orbit": 0.0}}, "the_ion's_relaxation_from_the_neutral's_structure_in_ωB97M-V_eV": -0.45, "the_orbital_that_is_emptied_in_ωB97M-V": {"percent_on": {"Rh 4d": 39, "C 2p": 22, "C 2s": 14, "O 2p": 10, "Rh 5s": 7, "beyond the free atoms' filled and partly filled shells": 7}, "rms_radius_Å": 1.8, "without_that_electron_it_is_a": "singlet"}}, "attachment": {"vertical_electron_affinity": {"eV": {"ωB97M-V": 1.55, "PBE0-D3(BJ)": 1.66, "r²SCAN-D4": 1.81, "B2GP-PLYP-D3(BJ)": 2.06, "CCSD(T)": 1.76}, "agreement": "They agree on its sign, and span 0.51 eV (33% of ωB97M-V's).", "of_which_eV": {"spin–orbit": 0.0}}, "adiabatic_electron_affinity": {"eV": {"ωB97M-V": 2.15, "PBE0-D3(BJ)": 2.31, "r²SCAN-D4": 2.52, "B2GP-PLYP-D3(BJ)": 2.7, "CCSD(T)": 2.39}, "agreement": "They agree on its sign, and span 0.55 eV (26% of ωB97M-V's).", "of_which_eV": {"zero-point": 0.02, "spin–orbit": 0.0}}, "anion's_vertical_detachment_energy": {"eV": {"ωB97M-V": 2.85, "PBE0-D3(BJ)": 3.0, "r²SCAN-D4": 3.18, "B2GP-PLYP-D3(BJ)": 3.47, "CCSD(T)": 3.15}, "agreement": "They agree on its sign, and span 0.62 eV (22% of ωB97M-V's).", "of_which_eV": {"spin–orbit": -0.02}}, "the_ion's_relaxation_from_the_neutral's_structure_in_ωB97M-V_eV": -0.58, "the_extra_electron's_orbital_in_the_relaxed_anion_in_ωB97M-V": {"percent_on": {"Rh 4d": 80, "Rh 5s": 16}, "rms_radius_Å": 1.2, "without_that_electron_it_is_a": "doublet"}}, "breaking": {"a_threshold_is": "The least energy that an electron has to bring, for two parts at rest in their lowest forms. An ion can appear later than that, since no barrier or rate of breaking is calculated, and attachment happens only at the molecule's resonances, which aren't calculated either. A negative threshold means that the step gives out energy. To break a bond into neutrals or an ion pair, an electron usually has to excite the molecule first, which can take several eV more than the energy given. Only the breaks that are listed were calculated, and another, such as one within a ligand or the loss of H2 or HX, may need less.", "breaks": [{"parts": [{"species": "Rh(CO)2", "name": "dicarbonylrhodium", "spins": {"Rh(CO)2": "doublet", "Rh(CO)2⁺": "singlet", "Rh(CO)2⁻": "singlet"}, "in_ωB97M-V_eV": {"adiabatic ionisation energy": 7.66, "adiabatic electron affinity": 1.82}}, {"species": "CO", "name": "carbon monoxide", "spins": {"CO": "singlet", "CO⁺": "doublet"}, "in_ωB97M-V_eV": {"adiabatic ionisation energy": 14.21}, "notes": ["No form of CO⁻ was found that holds its electron and lies less than 1 eV above CO, in ωB97X-D3(BJ) and without zero-point energy."]}], "thresholds": [{"bond dissociation energy at 0 K": "Rh(CO)3 → Rh(CO)2 + CO", "eV": {"ωB97M-V": 1.26, "PBE0-D3(BJ)": 1.46, "r²SCAN-D4": 1.59, "B2GP-PLYP-D3(BJ)": 1.46, "CCSD(T)": 1.36}, "agreement": "They agree on its sign, and span 0.33 eV (26% of ωB97M-V's).", "of_which_eV": {"zero-point": -0.08, "spin–orbit": 0.0}}, {"dissociative ionisation": "e⁻ + Rh(CO)3 → Rh(CO)2⁺ + CO + 2 e⁻", "eV": {"ωB97M-V": 8.91, "PBE0-D3(BJ)": 9.31, "r²SCAN-D4": 9.6, "B2GP-PLYP-D3(BJ)": 9.43, "CCSD(T)": 9.14}, "agreement": "They agree on its sign, and span 0.69 eV (8% of ωB97M-V's).", "of_which_eV": {"zero-point": -0.03, "spin–orbit": 0.0}, "dissociation_energy_of_Rh(CO)3⁺_into_these_in_ωB97M-V_eV": 1.64}, {"dissociative ionisation": "e⁻ + Rh(CO)3 → Rh(CO)2 + CO⁺ + 2 e⁻", "eV": {"ωB97M-V": 15.47, "PBE0-D3(BJ)": 15.43, "r²SCAN-D4": 15.43, "B2GP-PLYP-D3(BJ)": 15.48, "CCSD(T)": 15.36}, "agreement": "They agree on its sign, and span 0.12 eV (1% of ωB97M-V's).", "of_which_eV": {"zero-point": -0.07, "spin–orbit": 0.0}, "dissociation_energy_of_Rh(CO)3⁺_into_these_in_ωB97M-V_eV": 8.2}, {"dissociative attachment": "e⁻ + Rh(CO)3 → Rh(CO)2⁻ + CO", "eV": {"ωB97M-V": -0.56, "PBE0-D3(BJ)": -0.56, "r²SCAN-D4": -0.63, "B2GP-PLYP-D3(BJ)": -1.07, "CCSD(T)": -0.87}, "agreement": "They agree on its sign, and span 0.51 eV (91% of ωB97M-V's).", "of_which_eV": {"zero-point": -0.08, "spin–orbit": 0.0}, "dissociation_energy_of_Rh(CO)3⁻_into_these_in_ωB97M-V_eV": 1.59}, {"ion pair": "e⁻ + Rh(CO)3 → Rh(CO)2⁻ + CO⁺ + e⁻", "eV": {"ωB97M-V": 13.65, "PBE0-D3(BJ)": 13.42, "r²SCAN-D4": 13.2, "B2GP-PLYP-D3(BJ)": 12.95, "CCSD(T)": 13.13}, "agreement": "They agree on its sign, and span 0.70 eV (5% of ωB97M-V's).", "of_which_eV": {"zero-point": -0.07, "spin–orbit": 0.0}}]}], "notes": ["In ωB97M-V the lowest dissociative ionisation here is e⁻ + Rh(CO)3 → Rh(CO)2⁺ + CO + 2 e⁻, at 8.91 eV. It's the lowest in the other methods too."]}, "structures": [{"species": "Rh(CO)3", "spin": "doublet", "⟨S²⟩_in_ωB97M-V": 0.76, "in_ωB97X-D3(BJ)": {"parts": [{"part": "Rh", "count": 1, "Hirshfeld_charge_e": 0.12, "Hirshfeld_spin": 0.64}, {"part": "CO", "count": 2, "distances_Å": {"Rh–C": 1.954}, "Hirshfeld_charge_e": -0.03, "Hirshfeld_spin": 0.15}, {"part": "CO", "count": 1, "distances_Å": {"Rh–C": 1.888}, "Hirshfeld_charge_e": -0.05, "Hirshfeld_spin": 0.05}], "angles_degrees": {"C–Rh–C": [98, 165]}, "zero_point_energy_eV": 0.626, "harmonic_wavenumbers_cm⁻¹": "32 70 77 270 296 306 376 388 403 436 468 508 2127 2134 2199", "atoms_Å": "Rh 0.000 0.000 0.000; C 0.591 -1.659 -0.849; O 0.885 -2.681 -1.241; C -0.375 1.870 0.426; O -0.646 2.913 0.779; C -0.779 -0.769 1.538; O -1.248 -1.232 2.465"}}, {"species": "Rh(CO)3⁺", "spin": "singlet", "spins_relaxed": ["singlet", "triplet"], "starts_relaxed": {"by the learned potential": 19, "by DFT": 10}, "in_ωB97X-D3(BJ)": {"parts": [{"part": "Rh", "count": 1, "Hirshfeld_charge_e": 0.45}, {"part": "CO", "count": 2, "distances_Å": {"Rh–C": 1.988}, "Hirshfeld_charge_e": 0.2}, {"part": "CO", "count": 1, "distances_Å": {"Rh–C": 1.852}, "Hirshfeld_charge_e": 0.16}], "angles_degrees": {"C–Rh–C": [89, 178]}, "zero_point_energy_eV": 0.675, "harmonic_wavenumbers_cm⁻¹": "65 90 100 310 323 332 383 386 448 469 550 562 2254 2282 2333", "atoms_Å": "Rh 0.000 0.000 0.000; C 0.513 -1.800 -0.669; O 0.796 -2.818 -1.037; C -0.546 1.769 0.726; O -0.859 2.757 1.143; C -0.779 -0.807 1.474; O -1.252 -1.296 2.368"}}, {"species": "Rh(CO)3⁻", "spin": "singlet", "spins_relaxed": ["singlet", "triplet"], "starts_relaxed": {"by the learned potential": 19, "by DFT": 7}, "in_ωB97X-D3(BJ)": {"parts": [{"part": "Rh", "count": 1, "Hirshfeld_charge_e": -0.09}, {"part": "CO", "count": 3, "distances_Å": {"Rh–C": 1.893}, "Hirshfeld_charge_e": -0.3}], "angles_degrees": {"C–Rh–C": [120]}, "zero_point_energy_eV": 0.608, "harmonic_wavenumbers_cm⁻¹": "23 50 56 262 262 309 416 461 466 466 528 528 1960 1960 2058", "atoms_Å": "Rh 0.000 0.000 0.000; C 0.812 -1.011 -1.379; O 1.309 -1.628 -2.223; C 0.031 1.891 -0.073; O 0.049 3.048 -0.118; C -0.843 -0.877 1.450; O -1.360 -1.414 2.337"}}], "notes_on_the_results": {"doubts": ["ωB97M-V is 0.53 eV from CCSD(T) for e⁻ + Rh(CO)3 → Rh(CO)2⁻ + CO⁺ + e⁻, so the main value is unsure.", "The methods disagree on the spin of Rh(CO)2⁺: the triplet is lower in ωB97M-V, by up to 0.08 eV. The relaxed Rh(CO)2⁺ is taken as the singlet in every method."]}, "run_times": ["ωB97X-D3(BJ) relaxations of a neutral species, with its vibrations, and its single points in four functionals and with spin–orbit coupling, and its ions at that structure, its Hartree–Fock orbitals and its dipole in small fields, in PySCF (7 atoms): 674 s on 8 vCPUs (AMD EPYC).", "CCSD(T) in a quadruple-zeta basis, in PySCF, 6 runs (7 atoms): 339 to 1,722 s each on 32 vCPUs (AMD EPYC, Intel Xeon).", "search over the ions' shapes, conformers and spins, with the learned potential OrbMol-v2, 2 runs (5 to 7 atoms): 38 to 43 s each on 4 vCPUs (AMD EPYC).", "ωB97X-D3(BJ) relaxations of a cation, with its vibrations, and its single points in four functionals and with spin–orbit coupling, in PySCF (7 atoms): 638 s on 8 vCPUs (Intel Xeon).", "ωB97X-D3(BJ) relaxations of an anion, with its vibrations, and its single points in four functionals and with spin–orbit coupling, in PySCF (7 atoms): 781 s on 8 vCPUs (Intel Xeon).", "ωB97X-D3(BJ) relaxations of a neutral species, with its vibrations, and its single points in four functionals and with spin–orbit coupling, and its ions at that structure, its Hartree–Fock orbitals and its dipole in small fields, in PySCF, 2 runs (2 to 5 atoms): 21 to 1,090 s each on 4 vCPUs (AMD EPYC).", "CCSD(T) in a quadruple-zeta basis, in PySCF, 6 runs (5 atoms): 136 to 779 s each on 16 vCPUs (AMD EPYC, Intel Xeon).", "ωB97X-D3(BJ) relaxations of a cation, with its vibrations, and its single points in four functionals and with spin–orbit coupling, in PySCF, 2 runs (2 to 5 atoms): 26 to 832 s each on 4 vCPUs (AMD EPYC).", "ωB97X-D3(BJ) relaxations of an anion, with its vibrations, and its single points in four functionals and with spin–orbit coupling, in PySCF (5 atoms): 536 s on 4 vCPUs (AMD EPYC).", "CCSD(T) in a quadruple-zeta basis, in PySCF, 2 runs (2 atoms): 7 to 11 s each on 4 vCPUs (AMD EPYC).", "ωB97X-D3(BJ) relaxations of an anion, in PySCF (2 atoms): 14 s on 4 vCPUs (AMD EPYC)."]}